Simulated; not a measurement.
{"stack_from_the_bottom_up": "NiAl(110) | about 10 Å of melt-quenched Ta2N | NiAl(110)", "subject": "The electrical resistance and the adhesion of a thin melt-quenched film between two conductors, as at the floor of a via in a chip's wiring.", "series": ["Conductors on both sides of about 10 Å of melt-quenched Ta2N (what changes is the conductor)", "Liners between two crystals of NiAl(110) (what changes is the liner, which is one sheet, a film of about 1 nm, or a few such films)"], "method": {"structure": "Plane-wave PAW r²SCAN in our DFT code, at 0 K, with a smooth cutoff centred on 510 eV and no spin–orbit coupling. The slab has 226 atoms and 93 Å², with vacuum beyond it and a dipole correction. Its crystals share one plane lattice, at which each bulk was relaxed along the normal. Each lead's outer planes keep that bulk's spacing, and the upper ones move as one block. The rest was relaxed with 8 k-points in the plane and 0.2 eV of Gaussian smearing, without spin.", "search": "The film's atoms were placed at random and heated to 5000 K between frozen leads, at a chosen density, on the learned potential PET-MAD-XS. It was cooled at once or within up to 7 ps (with every mass set to 40 u), and then briefly warmed to 700 K with the leads and its thickness free. Of 45 such quenches, PET-MAD picked the lowest that kept both leads whole and were nowhere much ordered, or else the least ordered. r²SCAN relaxed 3, which can order one further, and its lowest is given. So they're small samples of a very fast quench, chosen against order, and neither the film's lowest form nor a deposited film.", "resistance": "Landauer transmission at zero bias between two semi-infinite perfect crystals, from plane-wave PAW DFT in our DFT code, in r²SCAN, PBEsol and LAK (the meta-GGA of Lebeda, Aschebrock and Kümmel), all on one structure. The junction's potential comes from a slab of 386 atoms, with about 15 Å or more of each crystal, k-points that span 38 Å or more, a Gaussian smearing of 0.1 eV and no search for lower electronic states. Each crystal's potential comes from a bulk run of its own. The plane waves fade out smoothly around 510 eV in r²SCAN, 480 eV in PBEsol and 570 eV in LAK. The conductance per area, G, is averaged over the electrons' energies at 300 K, with the atoms at rest, and is summed over 52 inequivalent k-points in r²SCAN, on a fixed mesh of 10×10. With G₁ and G₂ the perfect crystals' ballistic conductances, the specific resistance is 1/G − (1/G₁ + 1/G₂)/2, a formula that takes the arriving electrons' directions to be randomised. 1 fΩ m² is 10⁻¹⁵ Ω m².", "adhesion": "The stack is parted at the weakest rigid cut that was found, which may run through the film, along one of its faces or just inside a lead. The rigid work of separation leaves each half's atoms as they were. The potentials ranked 91 partings, and r²SCAN their best 3. The relaxed work is the same cut's, and is lowered by any energy that the quenched film frees by rearranging, so that cut or another may relax to much less. The whole film is also parted rigidly from each lead, which strips off any of its light atoms that have bonded to that lead, and can leave one with no neighbour. Each half keeps the stack's plane lattice, and for the relaxed work was shaken and relaxed by r²SCAN, with no search for reconstructions. The energies are single points with 20 k-points and 0.15 eV of smearing, extrapolated to none, each with a search for lower electronic states, which tries other magnetic orders in r²SCAN only. PBEsol and RPBE use r²SCAN's structures, scaled evenly to their own mean volume of the two leads."}, "checks_and_errors": {"resistance": "This method missed its lab check. On sharp joins of 27 pairs of elemental metals, the main method differed from the resistances measured in cold, mostly sputtered multilayers by a factor of 1.8 on average, with 16 too high, and several off by over threefold. A magnet counted by a quarter of the sum of its two spins' resistances. Without the 4 pairs that mix most in those samples the mean factor was 1.6. Where two pairs' measurements differ by over 75%, it ordered them rightly 83% of the time. Through a layer of h-BN it was many orders of magnitude under the one measurement, whose transferred sheet may not have been in clean contact. We found no usable measurement for a conducting liner, a residue or a compound's join. As a second code, SIESTA with TBtrans repeated 88 of our smaller junctions in PBEsol, on the same structures and by the same formula. Of those, 53 had a liner or residue, and 81 were drawn at random. It gave no result on 2 more. It hadn't finished 2 more. Our DFT code's whole resistance differed from SIESTA's by a median 1.9%, and by at most 17%.", "adhesion": "Works of adhesion missed our lab check, on 12 similar pairs, nearly all with Cu. Clean cells at 0 K differed from the measurements, most of which were made hot, by 99% of their size on average (10 too high).", "our_tests_of_these_stacks": "In 12 stacks without a quenched film, longer leads with refined k-points moved the resistance by under 4%, but by 9% through graphene, and in eight denser k-points moved the work by under 1%. The other samples show how much the arrangement matters. No wider repeat or slower quench was tried.", "limits": "Each sample is one small periodic patch, whose atoms are at rest. Semilocal functionals can make an oxide or a nitride conduct too well."}, "layers_in_r²SCAN": {"lower NiAl": {"crystal": "CsCl type", "surface_cells": 8, "principal_strains_in_the_plane_percent": [0.0, 0.0], "strain_along_the_normal_percent": 0.0}, "Ta2N": {"atoms": {"Ta": 44, "N": 22}, "atoms_per_nm2": 71.1, "range_of_their_heights_A": 8.95}, "upper NiAl": {"crystal": "CsCl type", "surface_cells": 8, "principal_strains_in_the_plane_percent": [0.0, 0.0], "strain_along_the_normal_percent": 0.0, "least_angle_between_its_closest_rows_and_those_of_the_crystal_below_deg": 0}}, "resistance": {"by_method": {"r²SCAN": {"specific_resistance_fOhm_m2": 3.41, "conductance_per_fOhm_m2": 0.2284, "perfect_crystal's_ballistic_conductance_per_fOhm_m2": 1.03, "percent_of_channels_reflected": 77.9, "change_in_the_resistance_on_every_other_k_point_percent": -0.4}, "PBEsol": {"specific_resistance_fOhm_m2": 3.21, "conductance_per_fOhm_m2": 0.2402, "perfect_crystal's_ballistic_conductance_per_fOhm_m2": 1.05, "percent_of_channels_reflected": 77.0, "change_in_the_resistance_on_every_other_k_point_percent": -0.6}, "LAK": {"specific_resistance_fOhm_m2": 3.6, "conductance_per_fOhm_m2": 0.2186, "perfect_crystal's_ballistic_conductance_per_fOhm_m2": 1.02, "percent_of_channels_reflected": 78.6, "change_in_the_resistance_on_every_other_k_point_percent": -0.3}}, "range_across_methods_as_percent_of_their_mean": 11.4, "what_it_adds_to_a_via_of_10_by_10_nm_in_r²SCAN_ohm": 34.1}, "adhesion": {"the weakest cut": {"rigid_work_of_separation_J_m2": {"r²SCAN": 3.29, "PBEsol": 3.48, "RPBE": 2.69}, "relaxed_work_of_separation_J_m2": {"r²SCAN": 2.47, "PBEsol": 2.69, "RPBE": 1.97}, "where": "The cut parts the whole film cleanly from the upper lead.", "work_functions_of_the_relaxed_faces_in_r²SCAN_eV": {"lower half": 4.36, "upper half": 4.85}}, "lower NiAl | Ta2N": {"rigid_work_of_parting_the_whole_film_from_that_lead_J_m2": {"r²SCAN": 3.95, "PBEsol": 4.11, "RPBE": 3.37}}, "Ta2N | upper NiAl": {"rigid_work_of_parting_the_whole_film_from_that_lead_J_m2": {"r²SCAN": 3.29, "PBEsol": 3.48, "RPBE": 2.69}}}, "other_samples": [{"r²SCAN_energy_over_the_given_form_J_m2": 0.48, "r²SCAN_specific_resistance_fOhm_m2": 3.21, "r²SCAN_rigid_work_of_separation_J_m2": 3.47, "r²SCAN_relaxed_work_of_separation_J_m2": 2.46, "notes": ["The film is disordered, apart from any layering.", "The cut parts the whole film cleanly from the lower lead.", "As the halves relaxed, 5 of the film's 66 atoms moved by over 0.5 Å, and the furthest went 0.9 Å."]}, {"r²SCAN_energy_over_the_given_form_J_m2": 0.546, "r²SCAN_specific_resistance_fOhm_m2": 3.33, "r²SCAN_rigid_work_of_separation_J_m2": 3.63, "r²SCAN_relaxed_work_of_separation_J_m2": 3.25, "notes": ["The film is disordered, apart from any layering.", "The cut leaves the film whole, and tears 8 Al + 8 Ni from the lower lead.", "As the halves relaxed, none of the film's 66 atoms moved by over 0.5 Å, and the furthest went 0.2 Å."]}], "with_copper_for_comparison": {"Cu(111) | about 10 Å of melt-quenched Ta2N | Cu(111)": {"specific_resistance_fOhm_m2": {"r²SCAN": 2.77, "PBEsol": 2.63, "LAK": 2.91}, "rigid_work_of_separation_J_m2": {"r²SCAN": 2.93, "PBEsol": 3.08, "RPBE": 2.07}, "notes": ["The cut leaves the film whole, and tears 14 Cu from the lower lead (whose planes have 14)."]}}, "bonds_and_charges_in_r²SCAN": {"Ta2N": {"its_atoms": {"N": {"atoms": 22}, "Ta": {"atoms": 44}}, "their_neighbours": {"N-N": {"shortest_A": 2.59}, "N-Al": {"shortest_A": 1.98, "within_2.3_A": {"for_each_atom": 0.2, "mean_A": 2.03}}, "N-Ni": {"shortest_A": 2.06, "within_2.41_A": {"for_each_atom": 0.1, "mean_A": 2.06}}, "N-Ta": {"shortest_A": 1.94, "within_2.59_A": {"for_each_atom": 4.8, "mean_A": 2.13}}, "Ta-N": {"shortest_A": 1.94, "within_2.59_A": {"for_each_atom": 2.4, "mean_A": 2.13}}, "Ta-Al": {"shortest_A": 2.7, "within_3.19_A": {"for_each_atom": 0.9, "mean_A": 2.93}}, "Ta-Ni": {"shortest_A": 2.44, "within_3.3_A": {"for_each_atom": 0.8, "mean_A": 2.83}}, "Ta-Ta": {"shortest_A": 2.69, "within_3.48_A": {"for_each_atom": 9.1, "mean_A": 3.03}}}, "the_leads'_atoms_that_it_touches_beyond_that_range": {"Al": {"atoms": 16}, "Ni": {"atoms": 16}}}, "the leads' deeper relaxed planes": {"lower NiAl": {"Al": {"atoms": 16}, "Ni": {"atoms": 16}}, "upper NiAl": {"Ni": {"atoms": 16}, "Al": {"atoms": 16}}}}, "notes": ["The film is partly ordered: in its most ordered slice of 16 heavy atoms, the strongest Bragg peak off the normal has 0.90 of a lattice's amplitude, against 0.71 for random places.", "Of its 22 N atoms, the lower lead bonds to 1 and the upper to 2.", "As the halves relaxed, 1 of the film's 66 atoms moved by over 0.5 Å, and the furthest went 0.6 Å."], "structure": {"about": "The relaxed slab. Its first 32 atoms and its next 32 are perfect crystal, which the lower and the upper lead continue.", "cell_A": [[9.9204, 0.0, 0.0], [3.3068, 9.353, 0.0], [0.0, 0.0, 42.0]], "atoms_A": [["Al", 9.094, 4.676, 8.525], ["Al", 2.48, 7.015, 8.525], ["Al", 2.48, 0.0, 8.525], ["Al", 5.787, 2.338, 8.525], ["Al", 0.827, 2.338, 8.525], ["Al", 4.133, 4.676, 8.525], ["Al", 7.44, 7.015, 8.525], ["Al", 7.44, 0.0, 8.525], ["Ni", 6.614, 4.676, 8.525], ["Ni", 9.92, 7.015, 8.525], ["Ni", 0.0, 0.0, 8.525], ["Ni", 3.307, 2.338, 8.525], ["Ni", 8.267, 2.338, 8.525], ["Ni", 1.653, 4.676, 8.525], ["Ni", 4.96, 7.015, 8.525], ["Ni", 4.96, 0.0, 8.525], ["Al", 7.44, 3.507, 6.5], ["Al", 10.747, 5.846, 6.5], ["Al", 4.133, 8.184, 6.5], ["Al", 4.133, 1.169, 6.5], ["Al", 9.094, 1.169, 6.5], ["Al", 2.48, 3.507, 6.5], ["Al", 5.787, 5.846, 6.5], ["Al", 9.094, 8.184, 6.5], ["Ni", 4.96, 3.507, 6.5], ["Ni", 8.267, 5.846, 6.5], ["Ni", 11.574, 8.184, 6.5], ["Ni", 1.653, 1.169, 6.5], ["Ni", 6.614, 1.169, 6.5], ["Ni", 9.92, 3.507, 6.5], ["Ni", 3.307, 5.846, 6.5], ["Ni", 6.614, 8.184, 6.5], ["Ni", 8.192, 7.359, 32.952], ["Ni", 4.886, 5.021, 32.952], ["Ni", 1.579, 2.683, 32.952], ["Ni", 8.192, 0.345, 32.952], ["Ni", 3.232, 0.345, 32.952], ["Ni", 3.232, 7.359, 32.952], ["Ni", 9.846, 5.021, 32.952], ["Ni", 6.539, 2.683, 32.952], ["Al", 5.712, 7.359, 32.952], ["Al", 2.406, 5.021, 32.952], ["Al", 9.019, 2.683, 32.952], ["Al", 5.712, 0.345, 32.952], ["Al", 0.752, 0.345, 32.952], ["Al", 10.672, 7.359, 32.952], ["Al", 7.366, 5.021, 32.952], ["Al", 4.059, 2.683, 32.952], ["Ni", 6.539, 6.19, 34.977], ["Ni", 3.232, 3.852, 34.977], ["Ni", 9.846, 1.514, 34.977], ["Ni", 9.846, 8.528, 34.977], ["Ni", 4.886, 8.528, 34.977], ["Ni", 11.499, 6.19, 34.977], ["Ni", 8.192, 3.852, 34.977], ["Ni", 4.886, 1.514, 34.977], ["Al", 4.059, 6.19, 34.977], ["Al", 10.672, 3.852, 34.977], ["Al", 7.366, 1.514, 34.977], ["Al", 7.366, 8.528, 34.977], ["Al", 12.326, 8.528, 34.977], ["Al", 9.019, 6.19, 34.977], ["Al", 5.712, 3.852, 34.977], ["Al", 2.406, 1.514, 34.977], ["Al", 4.213, 8.159, 14.662], ["Al", 4.195, 1.123, 14.607], ["Al", 7.352, 3.588, 14.633], ["Al", 10.7, 5.845, 14.744], ["Al", 5.689, 5.886, 14.625], ["Al", 9.177, 8.219, 14.722], ["Al", 9.173, 1.119, 14.6], ["Al", 2.326, 3.548, 14.632], ["Ni", 11.688, 8.066, 14.637], ["Ni", 1.751, 1.137, 14.748], ["Ni", 4.846, 3.548, 14.572], ["Ni", 8.222, 5.869, 14.5], ["Ni", 3.23, 5.78, 14.275], ["Ni", 6.707, 8.187, 14.492], ["Ni", 6.628, 1.244, 14.579], ["Ni", 9.788, 3.501, 14.692], ["Al", 12.364, 7.051, 12.494], ["Al", 2.48, 0.014, 12.583], ["Al", 5.77, 2.346, 12.577], ["Al", 9.092, 4.656, 12.585], ["Al", 4.14, 4.627, 12.472], ["Al", 7.445, 7.021, 12.53], ["Al", 10.769, 9.334, 12.641], ["Al", 0.815, 2.327, 12.628], ["Ni", 9.928, 7.01, 12.623], ["Ni", 3.324, 9.324, 12.588], ["Ni", 3.29, 2.344, 12.61], ["Ni", 6.584, 4.684, 12.562], ["Ni", 11.552, 4.685, 12.549], ["Ni", 4.939, 7.008, 12.557], ["Ni", 8.303, 9.341, 12.585], ["Ni", 8.243, 2.331, 12.632], ["Al", 10.733, 5.851, 10.544], ["Al", 4.13, 8.197, 10.537], ["Al", 4.132, 1.168, 10.56], ["Al", 7.45, 3.492, 10.557], ["Al", 2.479, 3.5, 10.547], ["Al", 5.786, 5.848, 10.53], ["Al", 9.093, 8.176, 10.554], ["Al", 9.093, 1.174, 10.573], ["Ni", 8.264, 5.833, 10.543], ["Ni", 11.55, 8.202, 10.52], ["Ni", 1.652, 1.179, 10.567], ["Ni", 4.986, 3.495, 10.511], ["Ni", 9.932, 3.509, 10.569], ["Ni", 3.303, 5.856, 10.517], ["Ni", 6.604, 8.188, 10.539], ["Ni", 6.611, 1.151, 10.579], ["Ni", 9.791, 1.569, 26.88], ["Ni", 9.887, 8.403, 26.676], ["Ni", 6.462, 6.091, 26.852], ["Ni", 3.267, 3.968, 26.883], ["Ni", 8.256, 3.959, 26.695], ["Ni", 4.938, 1.412, 26.89], ["Ni", 4.897, 8.472, 26.984], ["Ni", 11.441, 6.229, 26.9], ["Al", 7.435, 1.595, 26.747], ["Al", 7.288, 8.43, 27.0], ["Al", 4.098, 6.203, 26.925], ["Al", 10.695, 3.946, 26.727], ["Al", 5.751, 3.792, 26.863], ["Al", 2.474, 1.584, 26.948], ["Al", 12.415, 8.554, 26.859], ["Al", 8.931, 6.232, 27.086], ["Ni", 8.189, 0.387, 28.816], ["Ni", 8.177, 7.353, 29.052], ["Ni", 4.898, 4.991, 28.939], ["Ni", 1.586, 2.75, 28.877], ["Ni", 6.553, 2.617, 28.846], ["Ni", 3.251, 0.337, 28.922], ["Ni", 3.216, 7.386, 28.918], ["Ni", 9.88, 5.03, 28.93], ["Al", 5.733, 0.306, 28.892], ["Al", 5.71, 7.317, 28.954], ["Al", 2.413, 5.044, 28.9], ["Al", 9.03, 2.727, 28.874], ["Al", 4.078, 2.68, 28.855], ["Al", 0.758, 0.381, 28.906], ["Al", 10.663, 7.402, 28.906], ["Al", 7.358, 4.985, 28.902], ["Ni", 9.835, 8.528, 30.952], ["Ni", 6.535, 6.16, 30.956], ["Ni", 3.264, 3.862, 30.915], ["Ni", 9.85, 1.533, 30.936], ["Ni", 4.874, 1.502, 30.921], ["Ni", 4.869, 8.552, 30.944], ["Ni", 11.522, 6.217, 30.922], ["Ni", 8.204, 3.834, 30.928], ["Al", 7.344, 8.535, 30.966], ["Al", 4.062, 6.199, 30.939], ["Al", 10.693, 3.862, 30.937], ["Al", 7.367, 1.507, 30.907], ["Al", 2.403, 1.535, 30.916], ["Al", 12.316, 8.559, 30.917], ["Al", 9.033, 6.17, 30.958], ["Al", 5.731, 3.821, 30.921], ["N", 7.64, 0.082, 17.277], ["Ta", 5.63, 5.701, 21.94], ["Ta", 10.818, 7.461, 22.077], ["N", 11.636, 5.99, 18.181], ["N", 6.402, 4.169, 20.8], ["N", 8.898, 6.352, 18.179], ["Ta", 8.147, 6.881, 22.101], ["Ta", 8.365, 8.708, 24.421], ["Ta", 4.704, 4.124, 19.741], ["Ta", 5.291, 7.087, 18.491], ["Ta", 8.464, 4.202, 21.771], ["Ta", 8.334, 1.301, 21.914], ["Ta", 5.629, 0.368, 21.644], ["Ta", 7.225, 4.807, 24.434], ["N", 11.405, 5.687, 23.328], ["Ta", 3.242, 6.122, 16.694], ["Ta", 5.968, 2.128, 23.94], ["Ta", 2.786, 7.091, 19.63], ["Ta", 7.594, 0.159, 19.39], ["Ta", 2.82, 5.279, 21.728], ["Ta", 1.083, 0.365, 24.774], ["N", 3.977, 4.467, 17.798], ["N", 7.83, 6.783, 24.208], ["N", 3.985, 2.808, 23.922], ["Ta", 5.547, 0.579, 17.115], ["Ta", 3.29, 1.254, 22.85], ["Ta", 1.96, 3.68, 24.017], ["Ta", 2.086, 4.072, 18.699], ["N", 6.081, 8.965, 19.017], ["Ta", 4.544, 4.649, 24.526], ["Ta", 3.654, 8.219, 22.387], ["Ta", 3.642, 2.644, 16.868], ["N", 4.176, 6.336, 23.27], ["Ta", 7.347, 5.335, 19.384], ["N", 10.156, 3.366, 22.823], ["N", 9.592, 0.747, 23.397], ["Ta", 9.092, 4.687, 16.892], ["Ta", 10.144, 5.79, 19.833], ["Ta", 5.963, 4.326, 17.028], ["Ta", 7.895, 2.051, 16.881], ["Ta", 1.25, 2.908, 21.24], ["Ta", 6.062, 8.28, 21.054], ["N", 1.245, 2.277, 25.514], ["N", 12.341, 8.872, 20.812], ["Ta", 5.783, 7.342, 24.416], ["Ta", 8.982, 2.841, 19.363], ["N", 2.162, 1.072, 21.148], ["N", 7.611, 3.717, 18.106], ["Ta", 0.82, 2.241, 16.989], ["Ta", 7.441, 6.956, 16.669], ["Ta", 2.735, 0.013, 16.968], ["Ta", 9.805, 5.972, 24.541], ["Ta", 12.958, 9.009, 17.043], ["N", 5.565, 0.708, 19.467], ["Ta", 10.506, 7.448, 17.266], ["Ta", 0.745, 0.38, 19.653], ["N", 7.564, 3.028, 23.185], ["Ta", 2.652, 6.777, 24.662], ["Ta", 11.266, 9.173, 24.396], ["N", 6.233, 0.681, 25.462], ["N", 3.134, -0.006, 24.467], ["N", 1.058, 2.35, 19.109], ["Ta", 8.174, 8.072, 19.208], ["N", 5.405, 6.246, 16.569], ["Ta", 3.652, 1.407, 19.577], ["Ta", 9.199, 2.727, 24.507]]}, "run_times": ["r²SCAN relaxation of a bulk crystal, in our DFT code (2 atoms): 10 s on 8 vCPUs (AMD EPYC).", "r²SCAN relaxation of the bulk crystals on their common plane lattice, in our DFT code (2 atoms): 12 s on 16 vCPUs (AMD EPYC).", "melting and quenching of the film with the learned potentials PET-MAD-XS and PET-MAD (226 atoms): 2,249 s on 16 vCPUs (AMD EPYC).", "r²SCAN relaxation of the stack, in our DFT code, 3 runs (226 atoms): 103 to 204 s each on one H100.", "r²SCAN single point, in our DFT code, 16 runs (146 to 226 atoms): 105 to 338 s each on one H100.", "search for the weakest rigid cut with the learned potentials PET-MAD-XS and PET-MAD, 3 runs (226 atoms): 125 to 173 s each on 16 vCPUs (AMD EPYC, Intel Xeon).", "r²SCAN single point, in our DFT code, in which at least one calculation stopped for want of memory, 10 runs: 385 to 1,038 s each on 32 vCPUs (AMD EPYC, Intel Xeon).", "r²SCAN single point, in our DFT code, 13 runs (48 to 80 atoms): 499 to 3,742 s each on 16 vCPUs (AMD EPYC, Intel Xeon).", "r²SCAN relaxation of one of the parted halves, in our DFT code, 3 runs (146 to 162 atoms): 30 to 41 s each on one H100.", "PBEsol relaxation of a bulk crystal, in our DFT code (2 atoms): 7 s on 16 vCPUs (AMD EPYC).", "PBEsol single point, in our DFT code, 4 runs (146 to 226 atoms): 58 to 86 s each on one H100.", "RPBE relaxation of a bulk crystal, in our DFT code (2 atoms): 10 s on 16 vCPUs (AMD EPYC).", "RPBE single point, in our DFT code, 4 runs (146 to 226 atoms): 71 to 86 s each on one H100.", "r²SCAN relaxation of one of the parted halves, in our DFT code, 3 runs (64 to 80 atoms): 100 to 539 s each on 16 vCPUs (AMD EPYC, AMD EPYC 9755, Intel Xeon).", "PBEsol single point, in our DFT code, 3 runs (80 atoms): 483 to 1,041 s each on 16 vCPUs (AMD EPYC, Intel Xeon).", "RPBE single point, in our DFT code, 3 runs (80 atoms): 376 to 652 s each on 16 vCPUs (AMD EPYC, Intel Xeon).", "PBEsol single point, in our DFT code, in which at least one calculation stopped for want of memory: 996 s on 32 vCPUs (Intel Xeon).", "RPBE single point, in our DFT code, in which at least one calculation stopped for want of memory: 314 s on 32 vCPUs (AMD EPYC).", "r²SCAN transmission in our DFT code, 3 runs (386 atoms): 187 to 248 s each on one H100.", "PBEsol transmission in our DFT code (386 atoms): 158 s on one H100.", "LAK transmission in our DFT code (386 atoms): 269 s on one H100."]}